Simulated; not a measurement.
{"material": "amorphous Ta₅₆Ti₄₄ oxide", "family": "amorphous high-κ oxides", "design": {"base": "Ta", "second": "Ti", "second_percent": 44, "third": null, "third_percent": 0, "fourth": null, "fourth_percent": 0, "nitrogen": 0}, "nominal_atomic_percent": {"O": 69.51, "Ta": 17.07, "Ti": 13.41}, "method": "One cell of this glass, which learned potentials quenched from the melt and DFT then relaxed. One cell's values scatter about the glass's. Springs kept the hot anions from pairing. So fast a quench leaves more disorder than a real glass has, and the composition may really crystallise or unmix. VASP then calculated the cells in r²SCAN+rVV10 at one k-point, without spin. A cell counts as relaxed if no force is over 0.15 eV/Å. A learned potential proposes how the ions follow a strain or a field, and directions in which it slides are pinned. That can leave one cell's modulus a fifth too high. The moduli are Voigt's averages, an upper bound. Neighbours are counted within 1.32 times the cation's usual distance to its three nearest anions, and their means are over the cations. The mean bond length averages each kind of bond's median. The formation energy is from the elements' crystals and molecules, whose runs had their own cutoff and k-meshes, with no correction. The electrons' responses are plain r²SCAN's. The spectrum is of independent electrons on a finer mesh, with the empty bands raised by HSE06's shift. Tauc's line is fitted where α is 30,000 to 200,000 per cm, and no gap is given where it ends well below the cells' lowest transitions. The index is at 633 nm, from ε∞ in a finite field, with that spectrum's dispersion.", "check_against_measurements": {"summary": "Against measurements on dense films and bulk glasses of oxides and oxynitrides, this method's mean error, and its root-mean-square error in a change, were: density 1% low and 5% (45 cases); Young's modulus 18% low and 21% (29 cases); index 1% high and 3% (34 cases); dielectric constant κ 3% low and 37% (76 cases); Tauc gap 13% low and 23% (31 cases, and 1 with no value). Over amorphous materials of all sorts, they were 1% high and 2% for 50 bond lengths, and 1% high and 13% for 53 coordination numbers. No formation energy or thermal conductivity was compared.", "properties": {"density": {"bar": "met", "least_change_taken_as_resolved": "12%"}, "Young's modulus": {"bar": "missed, with an error in a change of 21% (23% among films), against a bar of 11% and 64% for predicting no change", "least_change_taken_as_resolved": "26%"}, "refractive index": {"bar": "missed, with an error in a change of 4.1% among films, against a bar of 3.5% and 19% for predicting no change", "least_change_taken_as_resolved": "7%"}, "dielectric constant κ": {"bar": "missed, with an error in a change of 37% (45% among films), against a bar of 15% and 90% for predicting no change", "least_change_taken_as_resolved": "57%"}, "Tauc gap": {"bar": "missed, with an error in a change of 23%, against a bar of 9% and 39% for predicting no change", "least_change_taken_as_resolved": "26%"}, "mean bond length": {"bar": "missed, with an error in a change of 2.7% among films, against a bar of 2% and 22% for predicting no change", "least_change_taken_as_resolved": "4%"}, "mean coordination number": {"bar": "missed, with an error in a change of 13% (15% among films), against a bar of 10% and 69% for predicting no change", "least_change_taken_as_resolved": "17%"}}}, "atoms_in_the_cell": {"O": 71, "Ta": 18, "Ti": 13}, "density_g_per_cm3": 6.216, "youngs_modulus_gpa": 81.125, "mean_coordination": 5.387, "mean_bond_length_angstrom": 1.919, "formation_energy_ev_per_atom": -3.117, "static_dielectric_constant": 23.674, "refractive_index": 2.189, "tauc_gap_ev": 4.383, "bulk_modulus_gpa": 63.623, "shear_modulus_gpa": 31.505, "electronic_dielectric_constant": 4.566, "hse06_gap_between_levels_at_gamma_ev": 4.401, "failures": [], "structure_from_the_learned_potential": {"cubic_cell_side_angstrom": 11.031, "positions_angstrom": {"O": [[1.761, 0.452, 9.096], [3.421, 7.649, 4.811], [0.01, 6.167, 5.922], [4.894, 7.072, 8.007], [9.509, 5.477, 3.174], [9.151, 2.482, 3.162], [10.482, 7.449, 1.895], [7.091, 4.166, 3.86], [3.487, 7.999, 10.124], [2.305, 6.351, 6.786], [4.623, 8.182, 2.34], [0.847, 9.271, 10.237], [1.43, 3.886, 7.229], [5.245, 4.409, 10.298], [6.971, 6.699, 3.16], [8.252, 4.398, 6.008], [2.754, 1.875, 6.63], [7.59, 7.83, 6.985], [10.287, 10.881, 2.714], [9.125, 8.246, 9.949], [6.314, 7.759, 10.157], [1.822, 1.459, 1.707], [4.803, 3.393, 5.271], [5.491, 9.587, 7.23], [4.692, 5.584, 3.175], [10.132, 8.497, 7.12], [4.913, 6.39, 0.642], [0.556, 6.891, 8.738], [4.918, 10.702, 2.661], [8.402, 3.28, 9.816], [8.051, 8.435, 1.45], [10.03, 4.556, 8.34], [0.199, 1.63, 7.204], [7.403, 5.444, 0.851], [10.075, 2.315, 0.591], [3.779, 1.804, 3.365], [4.252, 10.629, 9.297], [3.293, 3.814, 1.047], [10.568, 3.494, 5.162], [10.029, 10.556, 8.599], [6.052, 9.823, 0.468], [6.203, 1.158, 4.475], [10.364, 5.245, 0.258], [4.451, 1.307, 0.879], [2.857, 5.479, 9.373], [5.857, 3.19, 1.748], [2.323, 8.869, 8.06], [10.196, 10.665, 5.582], [2.001, 6.205, 0.837], [0.801, 3.093, 9.706], [3.261, 9.856, 0.575], [6.147, 8.913, 4.653], [6.269, 3.924, 7.489], [4.151, 10.813, 5.216], [9.063, 8.358, 4.286], [8.921, 10.867, 0.277], [6.078, 1.642, 9.691], [7.395, 0.93, 1.941], [5.696, 6.222, 5.545], [1.345, 6.293, 3.501], [1.111, 1.154, 4.618], [7.915, 10.533, 6.396], [7.551, 5.604, 8.934], [0.843, 8.81, 4.963], [2.172, 3.59, 4.327], [2.048, 10.111, 3.106], [3.492, 2.533, 9.366], [8.481, 2.065, 7.494], [0.788, 3.978, 2.171], [7.103, 9.951, 9.074], [5.433, 1.102, 6.923]], "Ta": [[0.474, 10.56, 4.131], [3.164, 0.108, 1.989], [6.216, 4.966, 2.33], [1.92, 2.18, 8.433], [3.09, 7.101, 8.388], [7.851, 9.456, 10.858], [9.251, 1.154, 1.801], [10.666, 8.601, 8.989], [8.114, 3.928, 8.008], [8.793, 7.345, 2.783], [9.661, 0.613, 7.175], [5.111, 7.423, 4.049], [5.708, 1.385, 2.672], [6.215, 4.474, 5.677], [1.564, 7.134, 5.106], [0.481, 5.817, 1.805], [10.174, 3.704, 10.319], [4.769, 8.458, 0.497]], "Ti": [[2.341, 3.034, 2.485], [4.207, 1.6, 5.539], [1.194, 2.833, 5.566], [9.151, 3.992, 4.235], [8.766, 8.919, 6.055], [5.881, 10.493, 5.594], [2.522, 9.88, 9.599], [0.476, 5.475, 7.479], [6.352, 8.293, 8.153], [4.861, 2.553, 10.611], [5.704, 0.21, 8.554], [6.486, 5.811, 10.355], [3.462, 5.328, 0.062]]}}, "structure_relaxed_by_dft": {"cubic_cell_side_angstrom": 11.024, "positions_angstrom": {"O": [[1.787, 0.429, 9.09], [3.426, 7.658, 4.832], [11.008, 6.195, 5.927], [4.898, 7.043, 8.013], [9.51, 5.477, 3.152], [9.156, 2.468, 3.19], [10.479, 7.472, 1.883], [7.087, 4.194, 3.821], [3.493, 7.945, 10.137], [2.3, 6.318, 6.792], [4.64, 8.182, 2.339], [0.852, 9.248, 10.263], [1.408, 3.881, 7.236], [5.272, 4.412, 10.278], [6.953, 6.69, 3.148], [8.229, 4.363, 5.993], [2.757, 1.895, 6.642], [7.623, 7.829, 6.956], [10.279, 10.864, 2.726], [9.108, 8.214, 9.929], [6.304, 7.757, 10.156], [1.829, 1.475, 1.698], [4.788, 3.377, 5.229], [5.513, 9.556, 7.2], [4.665, 5.594, 3.185], [10.165, 8.495, 7.119], [4.963, 6.36, 0.676], [0.536, 6.859, 8.743], [4.919, 10.697, 2.652], [8.324, 3.369, 9.844], [8.03, 8.415, 1.435], [9.986, 4.543, 8.331], [0.204, 1.606, 7.207], [7.433, 5.46, 0.826], [10.019, 2.354, 0.6], [3.766, 1.805, 3.34], [4.284, 10.556, 9.289], [3.299, 3.819, 1.026], [10.565, 3.53, 5.168], [10.019, 10.54, 8.636], [6.057, 9.846, 0.449], [6.195, 1.152, 4.473], [10.383, 5.274, 0.248], [4.469, 1.316, 0.869], [2.85, 5.444, 9.383], [5.846, 3.21, 1.751], [2.306, 8.827, 8.078], [10.182, 10.661, 5.591], [2.024, 6.24, 0.865], [0.758, 3.074, 9.692], [3.264, 9.849, 0.568], [6.162, 8.904, 4.632], [6.234, 3.914, 7.454], [4.144, 10.804, 5.212], [9.072, 8.353, 4.272], [8.924, 10.86, 0.283], [6.09, 1.624, 9.674], [7.392, 0.947, 1.952], [5.706, 6.235, 5.557], [1.338, 6.3, 3.515], [1.12, 1.151, 4.629], [7.919, 10.53, 6.403], [7.523, 5.664, 8.85], [0.87, 8.823, 5.005], [2.167, 3.579, 4.325], [2.036, 10.096, 3.086], [3.49, 2.531, 9.363], [8.467, 2.049, 7.556], [0.779, 3.985, 2.166], [7.117, 9.925, 9.048], [5.432, 1.094, 6.926]], "Ta": [[0.475, 10.547, 4.146], [3.165, 0.106, 2.002], [6.185, 5.011, 2.268], [1.898, 2.174, 8.434], [3.095, 7.064, 8.39], [7.849, 9.445, 10.845], [9.249, 1.142, 1.797], [10.664, 8.589, 8.998], [8.064, 3.922, 8.004], [8.787, 7.333, 2.771], [9.64, 0.597, 7.202], [5.105, 7.41, 4.056], [5.696, 1.408, 2.661], [6.205, 4.469, 5.625], [1.567, 7.133, 5.128], [0.483, 5.837, 1.815], [10.134, 3.733, 10.308], [4.782, 8.458, 0.497]], "Ti": [[2.331, 3.047, 2.476], [4.216, 1.603, 5.573], [1.181, 2.837, 5.57], [9.135, 3.985, 4.217], [8.799, 8.922, 6.047], [5.879, 10.475, 5.555], [2.521, 9.852, 9.618], [0.429, 5.462, 7.475], [6.369, 8.265, 8.123], [4.867, 2.556, 10.584], [5.723, 0.186, 8.553], [6.51, 5.808, 10.313], [3.46, 5.351, 0.079]]}}, "run_times": ["melt and quench on the learned potential PET-MAD-S 1.6 (with VASP's single points, to correct its pressure), 6 runs (98 to 102 atoms): 7,390 to 12,454 s each on 4 vCPUs (AMD EPYC).", "r²SCAN+rVV10 relaxation in VASP, 6 runs (98 to 102 atoms): 874 to 1,801 s each on 16 vCPUs (AMD EPYC).", "r²SCAN response to a field in VASP, 4 runs (98 to 102 atoms): 1,545 to 3,071 s each on 16 vCPUs (AMD EPYC).", "r²SCAN+rVV10 force constants in VASP, 4 runs (98 to 102 atoms): 515 to 866 s each on 16 vCPUs (AMD EPYC).", "r²SCAN+rVV10 elastic constants in VASP, 6 runs (98 to 102 atoms): 950 to 1,437 s each on 16 vCPUs (AMD EPYC).", "HSE06 levels in VASP, 4 runs (98 to 102 atoms): 228 to 452 s each on 16 vCPUs (AMD EPYC, Intel Xeon).", "r²SCAN optical spectrum in VASP, 4 runs (98 to 102 atoms): 509 to 1,140 s each on 16 vCPUs (AMD EPYC, Intel Xeon).", "r²SCAN response to a field in VASP (again, by damped steps, as the Born charges had missed their sum rule) (98 atoms): 3,509 s on 16 vCPUs (AMD EPYC)."]}